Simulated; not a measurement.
{"formula": "Be2GeSiAs4", "space_group": "I-4", "property": "point defect", "of": {"defect": "P on Si's site"}, "method": {"name": "DD-RSH-CAM supercell at one k-point, with the atoms held where r²SCAN left them after a search in PBEsol, and corrected for its size", "program": "VASP 6.6.1, with our DFT code for the band gap and the permittivities, our DFT code for the step to the valence-band top, and pydefect 0.10.1 for the correction", "known_error": "Seventeen donors' levels were 0.19 eV from measured ones on average, but the six deeper than 0.1 eV were 0.4 off and the worst 1.7. Any check of this hybrid's levels against measurement, here or in the notes, used r²SCAN's step from the supercell's highest filled level to the valence-band top. None was repeated with the hybrid's own step, which is used here. That step is calculated in our DFT code, and is taken to be the same in VASP."}, "notes": ["Charges from +1 to −1 were calculated, in a supercell of 48 atoms whose images lie 10.0 Å apart. There, at one mean-value k-point, away from Γ, VASP relaxed eleven defect structures with PBEsol, and then, with r²SCAN, the best at each charge that the defect held. A relaxation stops, often at its first step in the second functional, once it is predicted to gain under 4 meV more in the first or 8 meV in the second, and that gain is counted. One that runs out of steps may have up to 50 meV left. The size correction (after Kumagai and Oba) uses a static permittivity of 11.3 to 11.6 by axis.", "Only the nearest neighbours are listed, so longer bonds may be left out."], "caution": "Some of these results are doubtful; see the notes after them.", "structure": {"cell": {"a": 5.367, "c": 10.745}, "sites": [["Be", "2a", 0, 0, 0], ["Be", "2c", 0, 0.5, 0.25], ["Ge", "2b", 0, 0, 0.5], ["Si", "2d", 0, 0.5, 0.75], ["As", "8g", 0.2274, 0.2441, 0.1273]], "relaxed_in": "r²SCAN", "starting_structure": "a calculated one from the Open Quantum Materials Database"}, "values": {"host_band_gap_eV": 1.29, "stable_charges": [1, 0], "transition_levels": [{"charges": "+1/0", "above_valence_band_eV": null, "below_conduction_band_eV": null}]}, "ground_state": {"method": "r²SCAN", "program": "our DFT code", "energy_above_hull_meV_per_atom": 0, "magnetic_order": "none"}, "notes_on_the_results": {"notes": ["VASP then ran DD-RSH-CAM on three of the defect's structures and on the perfect cell, with the atoms held. Those are the states that were stable in r²SCAN or might become so, and the hybrid hasn't tested any other charge. The valence-band top is the perfect cell's highest level, moved by DD-RSH-CAM's own step from its k-point to the true top, and the gap of 1.3 eV is DD-RSH-CAM's by our DFT code. The step from the perfect cell's highest filled level to the valence-band top is 0.62 eV, by two DD-RSH-CAM runs in our DFT code on r²SCAN's structures: the perfect supercell at its one k-point, and the crystal's own cell on a k-mesh. Having only one k-point shifts that level, usually downwards through the exact exchange, and counting the step from it cancels that error. DD-RSH-CAM's share of exact exchange falls from 100% at short range to 10% at long range, which is the inverse of the crystal's electronic permittivity, and is half way between at 0.4 Å.", "A carrier is widely spread in the hybrid. In so small a cell its exchange with itself and the size correction then make its level too deep, so that isn't settled.", "As the Fermi level rises through the gap, the defect's charge goes from +1 to 0. (+1/0) isn't settled, and came out 1.18 eV above the valence-band top and 0.10 eV below the conduction-band bottom. No negative state was found to be stable in the gap (though the crossing (0/−1) lies only 0.18 eV inside the conduction band).", "Counting from the valence-band top, the study from r²SCAN's energies, in HSE06's gap of 1.3 eV, has (+1/0) shallow, about 0.034 eV from the conduction-band bottom by a hydrogen-like model.", "At a charge of +1, it has 4 As at 2.36 Å, where Si had 4 As at 2.37 Å. At a charge of 0, with one unpaired electron and 54% of the atoms' spin on one P and four As, it has 4 As at 2.38 Å, where Si had 4 As at 2.37 Å.", "At a charge of 0 a carrier has a wide orbital, which in so small a cell gains up to 0.19 eV too much by exchange with itself, so it may be bound that much less.", "The remaining notes are on the crystal's structure and ground state.", "At its size, the gap in r²SCAN is typically 20 to 40% too narrow, by our tests, and can be under half the real one."]}, "run_times": {"this_property": ["Our DFT code, r²SCAN DFPT permittivity and Born charges with their ground state (8 atoms, 128 k-points, 432-point k-mesh for the density and further k-points of its own for the field's response): 68 s on 16 vCPUs (AMD EPYC).", "Our DFT code, RPA@r²SCAN dielectric matrix at one q-point with its ground state (8 atoms, 4 k-points, 646 empty bands, 150 eV screening cutoff): 13 s on 16 vCPUs (AMD EPYC).", "Our DFT code, DD-RSH-CAM single point (8 atoms, 5×5×5 k-mesh): 60 s on 16 vCPUs (AMD EPYC).", "Our DFT code, DD-RSH-CAM's screened stand-in single point with band energies (8 atoms, 5×5×5 k-mesh, bands at 2 k-points): 88 s on 16 vCPUs (AMD EPYC).", "Our DFT code, r²SCAN single point (8 atoms, 75 k-points): 5 s on 4 vCPUs (AMD EPYC).", "Our DFT code, HSE06 single point with band energies (8 atoms, 5×5×5 k-mesh, bands at 2 k-points): 59 s on 16 vCPUs (AMD EPYC).", "Our DFT code, r²SCAN single point with band energies (8 atoms, 128 k-points, bands at 4 k-points): 10 s on 4 vCPUs (AMD EPYC).", "Our DFT code, r²SCAN DFPT Γ-point phonons, permittivity and Born charges with their ground state (8 atoms, 128 k-points, 432-point k-mesh for the density and further k-points of its own for the field's response): 75 s on 16 vCPUs (AMD EPYC).", "pydefect, finite-size charge corrections, 14 runs: 2 to 3 s each on 4 vCPUs (AMD EPYC), summing to 29 s.", "Our DFT code, DD-RSH-CAM single point of the perfect supercell for the step to the valence-band top (48 atoms, 1 k-point): 9 s on 16 vCPUs (Intel Xeon).", "Our DFT code, DD-RSH-CAM single point with band edges for the step to the valence-band top (8 atoms, 125 k-points): 9 s on 16 vCPUs (Intel Xeon).", "Its runs, timed or not, include those on the perfect crystal, and the semilocal search for the defect's structures."]}}